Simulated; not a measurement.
{"formula": "V2Cr2C3", "space_group": "C2/m", "property": "plasma frequency and Fermi velocity", "method": {"name": "r²SCAN", "program": "The DFT code and BoltzTraP2 26.3.1", "known_error": "In our tests on 28 metals, its plasma frequencies missed the measured ones by 13% in the median and were mostly too high, most of all in the magnets Fe and FeSn, at 1.7 and 2.6 times the measured."}, "notes": ["BoltzTraP2 interpolated the bands from 861 irreducible k-points. The sums over the Fermi surface are at 300 K, without spin–orbit coupling. The plasma frequency is Drude's, unscreened. All electrons are taken to have one mean free path λ, which isn't calculated. Correlations that make electrons heavier are left out.", "These are the figures of the magnetic order that is given, and can change much with that order.", "The remaining notes are on the crystal's structure and ground state.", "r²SCAN puts the magnetic metals Cr, Fe and Co too low in energy beside many of their compounds, so one that has been made can seem unstable, most of all where that element is among its competing phases.", "r²SCAN can give a metal moments that are too large, or that the real one lacks, and can choose the wrong order."], "values": {"plasma_frequency_eV": 2.64, "rms_fermi_velocity_1e5_m_per_s": 1.95, "resistivity_times_mean_free_path_1e-16_ohm_m2": 15.6, "lowest_plasma_frequency_eV": 2.07, "highest_plasma_frequency_eV": 3.07, "resistivity_times_mean_free_path_along_best_axis_1e-16_ohm_m2": 12.0, "resistivity_times_mean_free_path_along_worst_axis_1e-16_ohm_m2": 21.8}, "structure": {"cell": {"a": 9.63, "b": 2.913, "c": 5.001, "beta": 101.41}, "sites": [["V", "4i", 0.3754, 0, 0.1123], ["Cr", "4i", 0.1389, 0, 0.3634], ["C", "2a", 0, 0, 0], ["C", "4i", 0.2479, 0, 0.7474]], "relaxed_in": "r²SCAN", "starting_structure": "a calculated one from the Alexandria database"}, "ground_state": {"method": "r²SCAN", "program": "dft", "energy_above_hull_meV_per_atom": 37, "magnetic_order": "antiferromagnetic"}, "notes_on_the_results": {"notes": ["The plasma frequency is 3.07 eV along b, 2.68 at 4° from the normal to the ab plane and 2.07 at 4° from a, with a root mean square of 2.64.", "The resistivity times λ is 12.0 × 10⁻¹⁶ Ω m² along b, 15.8 along c and 21.8 normal to the bc plane, with a harmonic mean of 15.6."]}, "run_times": {"this_property": ["r²SCAN single point with band energies, 3 runs (7 atoms, 1,280 k-points, spin-polarised): from 19 s (bands at 282 k-points) to 25 s (bands at 861 k-points) on 16 vCPUs (AMD EPYC), summing to 65 s.", "BoltzTraP2, band interpolation and Boltzmann transport, 2 runs (7 atoms, 10 bands): 7 s (282 irreducible k-points) and 11 s (861 irreducible k-points) on 4 vCPUs (Intel Xeon).", "Together these used 19 vCPU-minutes."]}}